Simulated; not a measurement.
{"formula": "CaCo2Ga2B", "space_group": "P4/mmm", "property": "altermagnetism and spin splitting", "method": {"name": "r²SCAN", "program": "dft", "known_error": "Its classing of a given order agreed with a second analysis for all 137 antiferromagnets in our tests, so it is as sure as the calculated order and structure."}, "notes": ["In the calculated order, spins are parallel out to 3.92 Å, and opposed in 1/3 of the Co–Co pairs at 5.54 Å and in half at 6.19 Å. The real crystal's pattern can be another.", "The remaining notes are on the crystal's structure and ground state.", "r²SCAN puts the magnetic metals Cr, Fe and Co too low in energy beside many of their compounds, so one that has been made can seem unstable, most of all where that element is among its competing phases.", "r²SCAN can give a metal moments that are too large, or that the real one lacks, and can choose the wrong order."], "structure": {"cell": {"a": 3.917, "c": 5.527}, "sites": [["Ca", "1a", 0, 0, 0], ["Co", "2e", 0, 0.5, 0.5], ["Ga", "2h", 0.5, 0.5, 0.2374], ["B", "1b", 0, 0, 0.5]], "relaxed_in": "r²SCAN", "starting_structure": "a calculated one from the Alexandria database"}, "values": {"is_altermagnet": false, "largest_spin_moment_within_a_sphere_μB": 0.65, "best_other_order_less_best_altermagnet_meV_per_magnetic_atom": -73}, "ground_state": {"method": "r²SCAN", "program": "dft", "energy_above_hull_meV_per_atom": 57, "magnetic_order": "antiferromagnetic"}, "notes_on_the_results": {"notes": ["It isn't an altermagnet, since a translation takes one spin's atoms to the other's, which makes the two spins' bands the same at every k-point. Of the orders that were searched, the best altermagnet lies 73 meV per Co higher. That compares the best order of each sort on the structure and k-points of the search's rougher runs, and so leaves out what each gains by relaxing."]}}